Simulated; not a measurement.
{"formula": "Sr2ZnRuO6", "space_group": "C2/m", "property": "surface energy and work function", "of": {"face": "(0 0 1)", "termination": "half a plane of Zn, with O at 0.94 Å beneath it as cut"}, "method": {"name": "r²SCAN on a slab", "program": "dft", "known_error": "In our r²SCAN tests on four faces of Fe and Ni, work functions were 0.25 to 1.0 eV too low, and Fe's mean surface energy matched measurement; other magnets' are untested."}, "notes": ["The slab was started in the crystal's magnetic order, and no other was tried at the face.", "The surface stress is rough: in our test on one face of a metal, it went from 0.8 to 1.9 N/m with the mesh and the thickness.", "The moments are sizes, for each element's outermost atoms, however deep those lie. Each is within a sphere whose radius is about 0.4 of its atom's shortest bond, so a change in that bond at the face changes the value by that alone.", "The cut leaves half of one plane on each side, and a face that ends in a whole plane can have very different values.", "The cut breaks 22.4 Sr–O (2.53 to 2.96 Å) and 11.2 Zn–O (2.05 to 2.06 Å) bonds per nm², for the two new faces together.", "The slab is bare and stoichiometric. A learned potential (PET-OMat) chose its cut and starting positions, from which r²SCAN relaxed it, with its middle held. A reconstruction may have been missed, and no other thickness was tried.", "The remaining notes are on the crystal's structure and ground state.", "Without a U, r²SCAN can turn an insulating oxide or halide with moments into a metal.", "r²SCAN can give a metal moments that are too large, or that the real one lacks, and can choose the wrong order."], "caution": "The crystal's structure or ground state is in some doubt; see the notes after the results.", "structure": {"cell": {"a": 9.626, "b": 5.556, "c": 5.621, "beta": 125.56}, "sites": [["Sr", "4i", 0.2502, 0, 0.7479], ["Zn", "2a", 0, 0, 0], ["Ru", "2d", 0, 0.5, 0.5], ["O", "4i", 0.2591, 0, 0.2064], ["O", "8j", 0.0279, 0.2579, 0.2883]], "relaxed_in": "r²SCAN", "starting_structure": "a calculated one from the Alexandria database", "slab": {"atoms": 60, "thickness_A": 13.7, "surface_cell": {"a": 5.56, "b": 9.62, "gamma": 90.0}}}, "values": {"surface_energy_J_per_m2": 1.05, "work_function_eV": 4.38, "tensile_surface_stress_averaged_over_directions_N_per_m": -0.7, "outer_atoms_move_out_from_slab_middle_A": {"Zn": -0.58}, "moment_within_spheres_of_topmost_atoms_μB": {"Ru": 0.91}, "their_moment_within_spheres_in_the_crystal_μB": {"Ru": 1.08}}, "ground_state": {"method": "r²SCAN", "program": "dft", "energy_above_hull_meV_per_atom": 11, "magnetic_order": "ferromagnetic"}, "notes_on_the_results": {"notes": ["Another cut of this face gives 1.1 J/m², as the mean of its two sides.", "The remaining notes are on the crystal's structure and ground state.", "The ground state leaves out spin–orbit coupling, which is strong on Ru, and can change or remove the moments, and with them the order and any gap."]}, "run_times": {"this_property": ["The learned potential PET-OMat, first guess at the structure, which DFT may not use (10 atoms): 10 s on 4 vCPUs (Intel Xeon).", "The learned potential PET-OMat, screening and relaxations of candidate slabs, 3 runs (at most 96 atoms): from 2.9 min (1 face) to 4.0 min (12 faces) on 16 vCPUs, summing to 9.9 min.", "r²SCAN relaxation in a fixed cell, 5 runs (spin-polarised, cell with vacuum): from 75 s (30 atoms, 49 k-points, 6 steps) to 3.7 min (60 atoms, 28 k-points, 10 steps) on 16 vCPUs, summing to 13 min.", "r²SCAN single point, 10 runs (spin-polarised): from 39 s (10 atoms, 1,500 k-points) to 4.0 min (60 atoms, 60 k-points, cell with vacuum) on 16 vCPUs, summing to 18 min.", "Together these used 11 vCPU-hours.", "These runs were for 5 cuts of its faces together."]}}